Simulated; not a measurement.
{"formula": "TlGe3TaO9", "space_group": "P-6c2", "property": "spin–orbit splittings at the band edges", "method": {"name": "r²SCAN with spin–orbit coupling", "program": "dft", "known_error": "In our tests on 11 semiconductors with no atom heavier than tellurium, r²SCAN's split-off energies were typically 5% under the measured ones (in Carrier and Wei, arXiv:cond-mat/0403409), while its gaps are usually too narrow, and its spin splittings have had only one test against measurement (Sakano et al., arXiv:1205.3005)."}, "notes": ["The bands, and so the gap, were made self-consistent with spin–orbit coupling, with no atom moved.", "Coordinates of k are in the reciprocal axes of the conventional cell.", "The remaining notes are on the crystal's structure and ground state.", "In a wide-gap oxide of Ti, V, Nb, Ta, Mo or W, the gap in r²SCAN is typically 0 to 15% below the measured edge of absorption, by our tests."], "values": {"r²SCAN_gap_without_the_coupling_eV": 4.4, "r²SCAN_gap_with_the_coupling_eV": 4.32, "valence_top_at": "K", "conduction_bottom_at": "near k = (0.48, 0.04, 0)", "valence_spin_splitting_meV": 19, "conduction_spin_splitting_meV": 10, "conduction_spin_splitting_coefficient_α_eV_Å": 0.13}, "structure": {"cell": {"a": 7.047, "c": 10.196}, "sites": [["Tl", "2a", 0, 0, 0], ["Ge", "6k", 0.4511, 0.0445, 0.25], ["Ta", "2c", "1/3", "2/3", 0], ["O", "6k", 0.4032, 0.2666, 0.25], ["O", "12l", 0.1063, 0.4333, 0.1102]], "relaxed_in": "r²SCAN", "starting_structure": "a measured one from the Crystallography Open Database"}, "ground_state": {"method": "r²SCAN", "program": "dft", "energy_above_hull_meV_per_atom": 15, "magnetic_order": "none"}, "notes_on_the_results": {"notes": ["Without the coupling, neither edge is a threefold level that lies clear of the other bands, so no split-off energy is given.", "Spins at the valence edge: the band's two branches lie 19 meV apart, with their spins along [0 0 1]. The edge is a valley away from the k-points at which time reversal makes them meet, so it has no linear coefficient. Of such points the band comes nearest to the edge at M, 31 meV lower, near which its branches part by 2αk, with α of 0.05 eV Å along [0 1 0] and next to nothing across it.", "Spins at the conduction edge: the band's two branches lie 9.5 meV apart. The edge lies 0.037 Å⁻¹ from M, where time reversal makes them meet, and 1.1 meV lower than the band there. Near M they part by 2αk, with a linear coefficient α of 0.13 eV Å across [2 1 0] and next to nothing along it. The spins turn the opposite way to k as k goes round the point, in Dresselhaus's pattern. Their component along any one axis makes up at most 58% of their squared length, with each direction of k weighted by its splitting squared. But the spin–orbit field that splits the branches keeps less to one axis than the spins do, since they follow it more fully along some axes than along others. The field's share, which is the largest α² over the sum of α² along α's three principal axes, is 51%, and counts as the overall share. Rashba's pattern makes up 1% of the spins' squared length, with the same weights."]}, "run_times": {"this_property": ["r²SCAN+SOC single point with band energies (28 atoms, 48 k-points, with a search for the band edges over many further k-points): 55 s on 16 vCPUs (AMD EPYC)."]}}